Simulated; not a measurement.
{"formula": "K2TlNpF8", "space_group": "I-4m2", "property": "magnetic ground state among collinear orders", "method": {"name": "r²SCAN", "program": "dft", "known_error": "On compounds of Ce, Yb and the actinides in our tests, it told rightly whether a magnet has a net moment or is an antiferromagnet in 29 of 41, and gave moments to 30 of 43 that have no magnetic order."}, "notes": ["The moments are spins alone, and a site's is that within a sphere whose radius is about 0.4 of its atom's shortest bond.", "The values with spin–orbit coupling rest on a further run, with no atom moved and the spins started along c. All the others leave it out. A small change in an actinide's spin doesn't show that the coupling matters little.", "A partly filled 5f shell has several states in r²SCAN, and a calculation can end in one that is up to 0.1 eV per atom above the lowest, with another gap and another ranking of the magnetic orders.", "The moments on neptunium are the spins alone, without the orbital moment, which opposes the spin and is usually as large or larger. The real moments on neptunium, and their order, may be quite different, or they may vanish.", "r²SCAN puts the filled 5f levels of neptunium too high and the empty ones too low, so the real gap may be much wider than r²SCAN's, as it was by 1.5 to 2 eV in our tests of three dioxides."], "caution": "Some of these results are doubtful; see the notes after them.", "structure": {"cell": {"a": 5.945, "c": 11.947}, "sites": [["K", "2a", 0, 0, 0], ["K", "2c", 0, 0.5, 0.25], ["Tl", "2b", 0, 0, 0.5], ["Np", "2d", 0, 0.5, 0.75], ["F", "16j", 0.2118, 0.2842, 0.8555]], "relaxed_in": "r²SCAN", "starting_structure": "a calculated one from the Alexandria database"}, "values": {"magnetic_order": "ferromagnetic", "kind_of_order_is_decided_in_this_method": false, "net_moment_μB_per_formula_unit": 2.0, "magnetisation_T": 0.11, "site_moments_μB": {"Np": 1.83}, "with_spin_orbit": {"sizes_of_spin_moments_μB": {"Np": 1.71}, "net_spin_moment_μB_per_formula_unit": 1.88}, "without_it_on_the_same_k_points": {"sizes_of_spin_moments_μB": {"Np": 1.83}, "net_spin_moment_μB_per_formula_unit": 2.0}, "list_of_orders": [{"order": "parallel spins", "energy_meV_per_magnetic_atom": 0}, {"order": "spins opposed in none of the Np–Np pairs at 5.95 Å and all at 7.30 Å", "energy_meV_per_magnetic_atom": 0.3}, {"order": "spins opposed in half of the Np–Np pairs at 5.95 Å and half at 7.30 Å", "energy_meV_per_magnetic_atom": 0.4}, {"order": "spins opposed in all of the Np–Np pairs at 5.95 Å and half at 7.30 Å", "energy_meV_per_magnetic_atom": 0.4}]}, "ground_state": {"method": "r²SCAN", "program": "dft", "energy_above_hull_meV_per_atom": 49}, "notes_on_the_results": {"notes": ["By their coarse meshes of k-points, the list's energies can be several meV off.", "The lowest orders that were compared lie within 1 meV per magnetic atom of each other, so in this method the crystal would order only below about 10 K, if at all, unless other pairs of spins couple more strongly.", "The magnetic order is undecided, since the lowest states are too close to rank with confidence. One of them has opposed spins and no net moment, and the values are for another.", "This is the lowest state found from five collinear starts. The list's distances and energies, per Np, are from rougher runs with fewer k-points, on the structure relaxed from parallel spins. With the full k-points, and relaxed only where that promised a gain, the best other state lies 0.3 meV per Np higher. The gap depends on the order: in r²SCAN and on the same k-points, another state, with opposed spins and no net moment, has a gap that is 0.13 eV wider. The list leaves out the state without moments, which lies at +1605."]}}